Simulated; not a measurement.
{"formula": "TiNiAs", "space_group": "Pnma", "property": "vacancy", "of": {"defect": "Ni vacancy", "charge": 0}, "method": {"name": "r²SCAN supercell, relaxed in a fixed cell", "program": "dft", "known_error": "In 25 pure metals the vacancy's energy was 0.3 eV from the measured one on average and up to 1.1 eV off; no alloy or metallic compound was checked, and of magnetic compounds only two oxides, whose O vacancies were 0.3 and 0.9 eV too high."}, "notes": ["It is in a supercell of 48 atoms that repeats every 9.4 Å.", "In the compound the chemical potential of Ni is at most its element's, and wherever it is lower, the vacancy costs less by as much."], "caution": "The crystal's structure or ground state is in some doubt; see the notes after the results.", "values": {"formation_energy_with_its_atom_put_in_its_element_eV": 0.46, "the_same_with_no_atom_moved_eV": 0.67, "element_as": "ferromagnetic fcc Ni (space group Fm-3m)", "change_of_net_moment_muB": 0.0}, "structure": {"cell": {"a": 6.213, "b": 3.702, "c": 7.101}, "sites": [["Ti", "4c", 0.0247, 0.25, 0.1778], ["Ni", "4c", 0.1485, 0.25, 0.565], ["As", "4c", 0.2683, 0.25, 0.8788]], "relaxed_in": "r²SCAN", "starting_structure": "a calculated one from the Materials Project"}, "ground_state": {"method": "r²SCAN", "program": "dft", "energy_above_hull_meV_per_atom": 0, "magnetic_order": "none"}, "notes_on_the_results": {"notes": ["Relaxing moves the nearest atoms: 4 As by 0.11 Å inwards on average; 2 Ni by 0.01 Å outwards.", "A learned potential (PET-OMat) gave DFT its first guess, and found no other low minimum by pushing the atoms around this vacancy.", "The remaining notes are on the crystal's structure and ground state.", "Learned potentials relaxed some other structures of this formula and put them higher, and DFT didn't calculate them, so one may still be lower."]}, "run_times": {"this_property": ["The learned potential PET-OMat, relaxations of a supercell with a vacancy (47 atoms, 1 defect position): 21 s on 16 vCPUs (Intel Xeon).", "r²SCAN relaxation in a fixed cell, 2 runs (3×3×3 k-mesh, 4 steps): 20 s (48 atoms) and 51 s (47 atoms) on 16 vCPUs.", "r²SCAN single point, 4 runs (47 atoms): from 40 s (3×3×3 k-mesh) to 4.4 min (6×6×6 k-mesh) on 16 vCPUs (Intel Xeon), summing to 8.0 min.", "r²SCAN single point, 2 runs (12 atoms): 11 s (108 k-points) and 19 s (864 k-points) on 4 vCPUs.", "Together these used 2.6 vCPU-hours.", "Its runs, timed or not, include those on the perfect crystal, but not any shared ones behind its element's energy."]}}